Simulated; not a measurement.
{"formula": "LaRu4P12", "space_group": "Im-3", "property": "the elastic constants, and the bulk, shear and Young's moduli", "method": {"name": "small strains, starting from the crystal as relaxed in optB86b-vdW", "program": "VASP 6.6.1", "run_in": "optB86b-vdW", "as_run": ["VASP strained the relaxed crystal, in optB86b-vdW."], "in_general": "The cell is strained slightly along each independent direction, its atoms are relaxed, and the elastic constants are read from the stresses, in the ground state's own method and magnetic order. The moduli are Hill's means for a dense polycrystal at 0 K. They say how a perfect crystal gives at first, and nothing of when it yields or breaks. Our DFT code, VASP or ABINIT gives the forces and stresses, and our own scripts fit the constants to them. Outside our DFT code they also relax the atoms, and they correct VASP's stress for its cutoff."}, "notes": ["VASP strained the relaxed crystal, in optB86b-vdW."], "structure": {"cell": {"a": 8.09}, "sites": [["La", "2a", 0, 0, 0], ["Ru", "8c", 0.25, 0.25, 0.25], ["P", "24g", 0, 0.1445, 0.3576]], "relaxed_in": "optB86b-vdW", "starting_structure": "a calculated one from the Materials Project"}, "values": {"bulk_modulus_in_GPa": 167, "shear_modulus_in_GPa": 102, "Young's_modulus_in_GPa": 255}, "notes_on_the_results": {"notes": ["Elastic constants in GPa (atoms relaxed under strains of about 2%): C₁₁ = 302, C₁₂ = 100, C₄₄ = 103.", "A polycrystal, by Hill's mean: bulk modulus 167 GPa, shear modulus 102 GPa, Young's modulus 255 GPa, Poisson's ratio 0.25."]}, "run_times": {"this_calculation": ["The learned potential PET-OMat, finite-difference Hessian to precondition DFT's relaxation, 2 runs (17 atoms): 11 s each on 4 vCPUs (AMD EPYC).", "VASP, optB86b-vdW relaxation in a fixed cell for the elastic constants, 2 runs (17 atoms, 8×8×8 k-mesh, 3 steps): 11 to 17 min each on 32 vCPUs.", "Together these used 15 vCPU-hours."]}}